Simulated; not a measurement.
{"material": "amorphous SiO₂/largely crystalline HfO₂ with an oxide layer of 75% Po and 25% Lu", "family": "dipole layers between amorphous silica and largely crystalline hafnia", "design": {"dopant": "Lu", "codopant": "Po", "share": 75}, "added_cations_1e14_per_cm2": {"Lu": 1.81, "Po": 5.44}, "method": "Learned potentials made this structure. NEP89 quenched the two films, and PET-MAD relaxed them, and then, with every mass set to 25 u, melted the middle of the stack at 5000 K, held it at 3200 K for 4.5 ps, cooled it to 1400 K in 9 ps and then to 100 K, and relaxed it. r²SCAN at 500 eV (PAW, Γ point, dipole correction) then relaxed it for up to 12 steps, towards 0.12 eV/Å. Atoms tagged 0 stayed where the potentials put them, and those tagged 2 moved as one body. The undoped stacks' and crystalline oxides' values were calculated beforehand in the DFT code, with the same PAW files. A threshold shift is the vacuum step of a blank, which is the same stack with a layer of HfO₂, less this stack's.", "check_against_measurements": "This method missed its check: for six elements, differences between mean shifts were 0.32 V off, where 0.25 was allowed and predicting no change gives 0.44. That supports a large change's direction, and not its size. The other quantities are unchecked. No measured shift was compared for Lu. No measured shift was compared for Po.", "limits": "There is no silicon channel, gate metal or fixed charge, and the layer was put at the interface by hand. The potentials have no explicit long-range electrostatics. PET-MAD's energies favour large dipoles more than r²SCAN's do, so it probably exaggerates differences between layers. The slab's free faces can set its gap. The melt's height is fixed by an assumed volume for each oxide, which the added thickness mostly repeats.", "note": "This is one small glass. Its step scatters from glass to glass by 0.6 to 1.2 V, depending on the layer, so only the mean of many is a prediction. A state's shares are as the DFT code divides it among the atoms, and another division would give other shares.", "zero_of_the_shifts": "The blank only adds HfO₂ to HfO₂, which should shift nothing, yet its vacuum step lies 0.26 ± 0.05 V from that of the stack with no layer, for an unknown cause. So the zero of these shifts is unsure by about that much, and those from the blank were mostly more negative than the measured ones.", "threshold_shift_of_all_cells_V": {"mean": -0.796, "standard_error": 0.071, "cells": 125, "mean_from_the_stack_with_no_layer": -0.527}, "r2SCAN": {"vacuum_step_hafnia_less_silica_eV": -1.861, "slab_gap_eV": 3.208, "highest_filled_state_shares": {"O": 0.94, "Si": 0.0, "Hf": 0.05, "Po": 0.01, "Lu": 0.01}, "lowest_empty_state_shares": {"O": 0.46, "Si": 0.04, "Hf": 0.01, "Po": 0.49, "Lu": 0.0}, "threshold_shift_V": 1.113, "largest_force_left_eV_per_angstrom": 0.056, "dopants": {"Lu": {"effective_coordination_number": 5.28, "oxygen_bond_angstrom": 2.217, "share_of_its_oxygens_on_Si": 0.64, "share_of_its_oxygens_on_Hf": 0.27}, "Po": {"effective_coordination_number": 3.85, "oxygen_bond_angstrom": 2.1, "share_of_its_oxygens_on_Si": 0.36, "share_of_its_oxygens_on_Hf": 0.64}}, "Si_O_Si_bridges": 41, "oxygens_on_one_Si": 15, "O_O_bonds": 0}, "structure_from_the_learned_potentials": {"cell_angstrom": [10.5, 10.5, 29.0], "elements": "O Si Si O Si Si O O O O O O O O Si Si O Si O O Si O Si O O O O O O O O O Si Si Si Si O Si O O O O O O O O O Si Si Si O O Si O Si Si Si O O Si O Si O O O O O O O O Si O O O O Hf O Hf Hf O O Hf O O Hf O O O O O O O O O Hf O O O O Hf Hf O Hf Hf Hf O O Hf O Hf O O Hf Hf Hf O Hf O Hf Hf O Hf O O O O O O O O O O O O Hf O O Hf O O Hf Hf O O O Po Po Lu Lu O O O O Po O Po O O O O Po Po O O O O O", "tags": "00111101010010011110101010000111100000111001111110000100010111100000100121211221211121122222111212121221122221222221121211111112212111122221121211111111111111111111111", "positions_angstrom": [[3.792, 8.636, 7.571], [7.759, 6.128, 5.838], [9.692, 1.044, 9.275], [7.322, 9.606, 11.33], [0.067, 8.683, 8.839], [0.198, 1.031, 11.943], [2.529, 9.743, 5.642], [3.958, 5.096, 9.743], [0.84, 8.974, 7.445], [9.705, 7.336, 8.875], [9.82, 1.981, 7.973], [0.315, 0.647, 5.953], [1.113, 8.589, 10.076], [5.934, 2.507, 5.547], [5.158, 8.145, 8.312], [7.71, 0.696, 11.444], [7.077, 10.44, 15.013], [3.139, 1.329, 8.971], [8.979, 1.716, 14.904], [5.305, 6.587, 7.93], [9.961, 1.021, 16.015], [7.894, 6.068, 7.449], [5.954, 5.956, 12.56], [7.062, 10.428, 5.502], [6.688, 3.267, 9.495], [6.581, 5.103, 5.39], [7.075, 1.338, 7.699], [5.059, 8.904, 5.264], [7.426, 7.683, 5.429], [5.174, 8.472, 9.884], [4.784, 9.588, 12.201], [6.069, 1.024, 10.44], [7.606, 4.122, 10.574], [0.003, 4.905, 5.976], [1.467, 10.311, 6.726], [2.9, 5.617, 5.771], [6.392, 8.9, 7.569], [5.436, 4.038, 5.855], [6.763, 5.791, 13.961], [4.357, 6.09, 12.86], [8.694, 3.476, 11.606], [0.161, 3.307, 5.823], [8.515, 2.015, 5.65], [6.468, 4.897, 11.45], [2.438, 6.995, 16.286], [1.181, 10.3, 12.498], [2.708, 2.848, 9.305], [7.394, 1.452, 14.468], [6.141, 1.781, 8.976], [7.073, 1.446, 6.081], [10.377, 5.223, 7.575], [4.625, 1.343, 8.279], [3.629, 8.592, 5.935], [8.599, 5.123, 9.722], [6.535, 8.962, 5.93], [9.963, 1.967, 6.353], [4.356, 5.309, 8.194], [0.406, 1.294, 10.347], [9.2, 5.596, 5.255], [3.051, 3.93, 10.473], [3.162, 0.45, 10.394], [5.916, 8.817, 11.314], [9.601, 9.966, 8.958], [1.372, 5.433, 5.303], [4.016, 4.548, 5.184], [2.956, 5.472, 7.396], [5.168, 4.098, 7.47], [2.117, 0.875, 7.8], [6.938, 1.406, 12.806], [3.246, 7.139, 5.363], [9.157, 5.873, 8.428], [8.343, 1.351, 10.068], [4.139, 7.342, 23.816], [9.207, 0.543, 12.247], [0.642, 10.156, 23.772], [5.982, 10.174, 19.658], [1.966, 9.273, 17.898], [0.641, 3.536, 22.281], [4.142, 8.788, 22.294], [0.388, 6.074, 19.038], [5.894, 4.951, 21.8], [3.071, 6.202, 14.388], [9.507, 3.284, 18.416], [1.582, 4.914, 13.869], [4.141, 3.536, 22.284], [7.693, 6.343, 20.163], [5.657, 4.068, 17.821], [5.893, 10.201, 21.81], [0.64, 4.902, 23.756], [7.639, 10.156, 23.771], [7.643, 4.903, 23.757], [2.392, 4.95, 21.801], [6.246, 9.161, 18.011], [0.664, 8.914, 20.233], [2.245, 10.153, 19.657], [7.639, 2.098, 23.812], [4.872, 6.766, 15.672], [7.639, 7.343, 23.815], [6.379, 7.42, 11.968], [5.89, 6.198, 23.386], [7.564, 7.577, 18.32], [4.139, 2.096, 23.815], [0.641, 8.79, 22.297], [0.907, 2.48, 18.513], [0.239, 8.551, 14.422], [2.392, 2.422, 21.999], [9.391, 7.675, 22.005], [7.641, 8.789, 22.295], [9.39, 10.202, 21.815], [6.112, 5.109, 19.579], [5.89, 7.675, 22.004], [2.39, 10.202, 21.812], [9.39, 6.197, 23.387], [9.389, 0.955, 23.396], [2.391, 6.198, 23.386], [2.334, 3.941, 18.112], [9.203, 5.045, 19.562], [0.641, 2.098, 23.811], [9.447, 9.959, 19.599], [5.89, 0.951, 23.393], [0.403, 0.845, 19.536], [0.868, 7.602, 17.721], [2.812, 6.856, 18.804], [4.128, 9.368, 20.078], [0.704, 3.795, 20.185], [2.735, 1.539, 19.16], [7.644, 8.95, 20.161], [9.39, 2.423, 22.001], [4.145, 10.154, 23.768], [1.955, 7.85, 13.462], [4.142, 4.902, 23.757], [5.544, 6.725, 18.533], [7.536, 3.641, 20.044], [0.685, 2.402, 12.737], [2.239, 5.17, 19.688], [9.392, 4.95, 21.799], [5.889, 2.423, 22.0], [7.64, 3.537, 22.282], [2.392, 7.676, 22.004], [4.159, 4.166, 20.051], [4.139, 2.775, 18.308], [2.391, 0.953, 23.394], [7.894, 0.89, 19.699], [0.641, 7.342, 23.815], [8.93, 8.289, 13.72], [4.122, 7.761, 17.35], [2.53, 9.086, 11.483], [6.032, 4.675, 15.679], [4.691, 1.376, 12.094], [0.034, 7.432, 15.939], [7.97, 5.499, 17.975], [1.608, 4.629, 10.903], [0.646, 2.021, 16.542], [7.71, 2.233, 18.198], [6.618, 2.7, 15.127], [0.193, 4.36, 12.344], [9.088, 0.672, 17.395], [5.534, 1.466, 18.903], [0.191, 10.256, 15.353], [3.687, 1.334, 13.908], [7.078, 8.343, 14.555], [2.72, 2.687, 14.952], [7.632, 7.573, 16.281], [9.469, 8.417, 18.282], [3.74, 2.052, 16.551], [3.821, 3.209, 11.651], [3.966, 4.374, 15.045]]}, "structure_after_r2SCAN": {"cell_angstrom": [10.5, 10.5, 29.0], "elements": "O Si Si O Si Si O O O O O O O O Si Si O Si O O Si O Si O O O O O O O O O Si Si Si Si O Si O O O O O O O O O Si Si Si O O Si O Si Si Si O O Si O Si O O O O O O O O Si O O O O Hf O Hf Hf O O Hf O O Hf O O O O O O O O O Hf O O O O Hf Hf O Hf Hf Hf O O Hf O Hf O O Hf Hf Hf O Hf O Hf Hf O Hf O O O O O O O O O O O O Hf O O Hf O O Hf Hf O O O Po Po Lu Lu O O O O Po O Po O O O O Po Po O O O O O", "tags": "00111101010010011110101010000111100000111001111110000100010111100000100121211221211121122222111212121221122221222221121211111112212111122221121211111111111111111111111", "positions_angstrom": [[3.792, 8.636, 7.571], [7.759, 6.128, 5.838], [9.664, 1.032, 9.258], [7.254, 9.603, 11.284], [0.076, 8.665, 8.837], [0.081, 1.013, 11.927], [2.529, 9.743, 5.642], [3.933, 5.108, 9.737], [0.84, 8.974, 7.445], [9.687, 7.336, 8.879], [9.82, 1.981, 7.973], [0.315, 0.647, 5.953], [1.122, 8.521, 10.073], [5.934, 2.507, 5.547], [5.158, 8.145, 8.312], [7.605, 0.706, 11.372], [6.922, 10.375, 14.871], [3.135, 1.347, 8.954], [8.795, 1.691, 14.772], [5.305, 6.587, 7.93], [9.758, 0.894, 15.81], [7.894, 6.068, 7.449], [5.822, 5.94, 12.399], [7.062, 10.428, 5.502], [6.658, 3.26, 9.44], [6.581, 5.103, 5.39], [7.075, 1.338, 7.699], [5.059, 8.904, 5.264], [7.426, 7.683, 5.429], [5.089, 8.501, 9.867], [4.736, 9.576, 12.199], [6.036, 1.021, 10.405], [7.554, 4.117, 10.516], [0.003, 4.905, 5.976], [1.467, 10.311, 6.726], [2.9, 5.617, 5.771], [6.392, 8.9, 7.569], [5.436, 4.038, 5.855], [6.612, 5.74, 13.796], [4.223, 6.095, 12.647], [8.563, 3.454, 11.599], [0.161, 3.307, 5.823], [8.515, 2.015, 5.65], [6.374, 4.935, 11.276], [2.238, 6.853, 16.04], [1.001, 10.224, 12.442], [2.714, 2.873, 9.253], [7.219, 1.405, 14.364], [6.123, 1.777, 8.943], [7.073, 1.446, 6.081], [10.377, 5.223, 7.575], [4.625, 1.343, 8.279], [3.629, 8.592, 5.935], [8.628, 5.086, 9.718], [6.535, 8.962, 5.93], [9.963, 1.967, 6.353], [4.356, 5.309, 8.194], [0.351, 1.307, 10.349], [9.2, 5.596, 5.255], [2.989, 3.954, 10.431], [3.143, 0.499, 10.379], [5.844, 8.835, 11.274], [9.612, 9.949, 8.977], [1.372, 5.433, 5.303], [4.016, 4.548, 5.184], [2.956, 5.472, 7.396], [5.168, 4.098, 7.47], [2.117, 0.875, 7.8], [6.804, 1.412, 12.724], [3.246, 7.139, 5.363], [9.157, 5.873, 8.428], [8.295, 1.34, 10.013], [3.864, 7.166, 23.47], [9.084, 0.542, 12.211], [0.366, 9.981, 23.425], [5.727, 10.007, 19.328], [1.715, 9.136, 17.56], [0.366, 3.361, 21.935], [3.866, 8.612, 21.948], [0.109, 5.874, 18.627], [5.618, 4.776, 21.453], [2.947, 6.092, 14.203], [9.222, 3.12, 18.049], [1.406, 4.863, 13.73], [3.865, 3.36, 21.937], [7.468, 6.164, 19.814], [5.441, 3.843, 17.587], [5.618, 10.026, 21.463], [0.365, 4.726, 23.41], [7.363, 9.98, 23.424], [7.368, 4.727, 23.41], [2.116, 4.774, 21.454], [5.97, 8.986, 17.67], [0.39, 8.742, 19.876], [1.971, 9.988, 19.337], [7.363, 1.922, 23.466], [4.686, 6.716, 15.463], [7.363, 7.167, 23.468], [6.302, 7.422, 11.898], [5.614, 6.022, 23.04], [7.312, 7.413, 18.011], [3.863, 1.92, 23.468], [0.366, 8.614, 21.95], [0.628, 2.316, 18.242], [0.032, 8.488, 14.097], [2.116, 2.246, 21.653], [9.116, 7.5, 21.658], [7.365, 8.613, 21.949], [9.114, 10.026, 21.468], [5.846, 4.956, 19.285], [5.614, 7.499, 21.657], [2.115, 10.027, 21.466], [9.114, 6.021, 23.04], [9.114, 0.779, 23.049], [2.115, 6.022, 23.04], [2.069, 3.772, 17.788], [8.954, 4.851, 19.216], [0.365, 1.922, 23.465], [9.173, 9.834, 19.243], [5.615, 0.775, 23.047], [0.156, 0.701, 19.307], [0.612, 7.461, 17.393], [2.538, 6.732, 18.554], [3.863, 9.186, 19.718], [0.405, 3.658, 19.849], [2.465, 1.37, 18.837], [7.378, 8.776, 19.812], [9.114, 2.247, 21.654], [3.869, 9.978, 23.422], [1.819, 7.778, 13.202], [3.866, 4.726, 23.41], [5.264, 6.567, 18.257], [7.272, 3.462, 19.713], [0.554, 2.387, 12.711], [1.966, 5.019, 19.345], [9.116, 4.774, 21.452], [5.613, 2.247, 21.654], [7.364, 3.362, 21.936], [2.116, 7.5, 21.658], [3.876, 4.008, 19.726], [3.868, 2.596, 18.02], [2.115, 0.777, 23.048], [7.596, 0.725, 19.39], [0.365, 7.167, 23.469], [8.71, 8.195, 13.465], [3.864, 7.674, 17.136], [2.454, 9.093, 11.494], [5.936, 4.705, 15.568], [4.565, 1.377, 12.007], [-0.16, 7.338, 15.59], [7.629, 5.294, 17.621], [1.507, 4.602, 10.796], [0.495, 1.854, 16.276], [7.402, 2.092, 17.906], [6.447, 2.635, 15.068], [0.081, 4.323, 12.203], [8.909, 0.531, 17.188], [5.272, 1.28, 18.559], [-0.074, 10.127, 15.104], [3.343, 1.177, 13.671], [6.902, 8.283, 14.352], [2.539, 2.619, 14.735], [7.453, 7.378, 16.001], [9.205, 8.261, 17.959], [3.558, 1.868, 16.258], [3.709, 3.256, 11.663], [3.846, 4.284, 14.838]]}, "run_times": ["melt and quench of 2 cells with the learned potential PET-MAD, 64 runs (167 atoms): 2,198 to 5,566 s each on 4 vCPUs (AMD EPYC, Intel Xeon).", "r²SCAN relaxation, 126 runs (167 atoms): 464 to 2,508 s each on 16 vCPUs (AMD EPYC, Intel Xeon).", "HSE06 single point, 4 runs (167 atoms): 649 to 1,400 s each on 16 vCPUs (AMD EPYC, Intel Xeon)."]}